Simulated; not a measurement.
{"formula": "Sc5PtCu4", "space_group": "P4/mmm", "property": "optical response and colour of a metal", "method": {"name": "r²SCAN", "program": "dft", "known_error": "In our tests on 21 metals, its reflectance near 633 nm missed the measured one by 4 percentage points in the median, but by 19 to 28 in copper, TiN and AuAl₂, and in an earlier test by 38 in VN."}, "notes": ["The spectrum is that of independent particles, without local fields or spin–orbit coupling. The free electrons' damping isn't calculated, but taken as 0.1 eV. The transitions between bands are smeared by 0.1 eV, and their lifetimes, which would smooth peaks and dips, are left out.", "A reflectance is a flat surface's at normal incidence, and the colour is that of its mirror reflection in daylight. They and ε are means over polarisations. The film is free-standing and has that mean ε, and the sunlight is AM1.5G. The sphere is far smaller than the wavelength, and a value for a range is a mean over photon energy. The dip is the lowest clear local minimum from 390 to 750 nm, and its place is only rough.", "r²SCAN puts the filled d bands of Cu too high, so any transitions from them begin too low, in a true metal by some tenths of an eV.", "The lowest plasmon is taken as the first energy at which ε₁ rises through zero with an ε₂ under 2, or under 5 if that zero is sharp. The strongest peak of energy loss can lie far higher. Over 8 eV ε₁ often grazes zero, so the plasmon can be many eV wide, and another zero could have counted. Its energy hasn't been tested against measurement."], "values": {"unscreened_plasma_energy_of_free_electrons_eV": 5.06, "least_unscreened_plasma_energy_over_polarisations_eV": 4.02, "polarisation_of_plasmon_and_onset": "across c", "lowest_plasmon_eV": 12.87, "interband_onset_eV": null, "reflectance_percent": {"450 nm": 27, "550 nm": 39, "633 nm": 53, "650 nm": 55}, "permittivity_at_633_nm": {"ε1": -4.2, "ε2": 7.0}, "dip_in_reflectance": {"wavelength_nm": 460, "reflectance_percent": 26}, "interband_ε2": {"0.5 eV": 65, "0.75 eV": 26, "1 eV": 15, "1.25 eV": 8.6, "1.5 eV": 6.9, "2 eV": 6.5, "3 eV": 6.8, "5 eV": 11}, "plasmonic_quality_−ε1/ε2_at_633_nm": 0.6, "colour_CIELAB": {"L*": 70, "a*": 8, "b*": 18, "C*": 20}, "sunlight_absorbed_by_an_opaque_piece_percent": 39, "daylight_through_a_10_nm_film_percent": 55, "width_of_hyperbolic_range_eV": 0.0, "absorption_of_a_small_sphere_in_water_um2_per_um3": {"400 to 700 nm": 28, "700 to 1350 nm": 7.8}, "mean_interband_ε2_from_800_to_2500_nm": 19}, "structure": {"cell": {"a": 3.25, "c": 16.201}, "sites": [["Sc", "1a", 0, 0, 0], ["Sc", "2g", 0, 0, 0.1994], ["Sc", "2g", 0, 0, 0.3986], ["Pt", "1d", 0.5, 0.5, 0.5], ["Cu", "2h", 0.5, 0.5, 0.0983], ["Cu", "2h", 0.5, 0.5, 0.2992]], "relaxed_in": "r²SCAN", "starting_structure": "a calculated one from the Alexandria database"}, "ground_state": {"method": "r²SCAN", "program": "dft", "energy_above_hull_meV_per_atom": 20, "magnetic_order": "none"}, "notes_on_the_results": {"notes": ["The free electrons' plasma energy is 5.06 eV (5.5 across c and 4.0 along c). The plasmon is given for light polarised across c, where the crystal conducts best. That polarisation's ε₁ first rises through zero at 2.38 eV, but with an ε₂ of 5.6 that is too damped to count as a plasmon. The lowest zero that is sharp, or has little loss, is the plasmon at 12.87 eV.", "Up to 8 eV, the mean ε₂ of the transitions between bands has a local peak of 12 at 5.3 eV. For light polarised across c, the ε₂ of the transitions between bands is already over 1 at 0.3 eV, the lowest energy that is looked at, so no onset is given. A clear window, in which it stays under 1 just above the plasmon, is looked for only where the plasmon lies under 5 eV.", "Between 0.5 and 5 eV, a small sphere of it in water absorbs with its most prominent peak at 2.18 eV, where its cross-section for each volume is 36 μm² per μm³ and ε is −1.7 + 5.8i for the polarisation that absorbs most. The sphere's plasmon needs ε₁ near −3.5 and a small ε₂.", "From 2.38 eV to 2.44 eV, ε₁ is negative for one polarisation and positive for another. But to count as hyperbolic it has to be larger in size than ε₂ in both, and no such range is 0.05 eV wide. Within that stretch it comes nearest at 2.42 eV, where ε is 0.32 + 5.5i across c and −0.33 + 5.5i along c."]}, "run_times": {"this_property": ["r²SCAN single point with independent-particle optics (10 atoms, 507 k-points, 159 bands, k·p interpolation between the k-points): 2.5 min on 4 vCPUs (AMD EPYC)."]}}